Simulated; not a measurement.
{"formula": "Ti4Pt2Cu3", "space_group": "P-3m1", "property": "magnetic ground state among collinear orders", "method": {"name": "r²SCAN", "program": "dft", "known_error": "On metals with no moment on V to Ni or in an f shell in our tests, it told rightly whether a magnet has a net moment or is an antiferromagnet in 4 of 7, gave moments to 7 of 18 that have no magnetic order, and made weak magnets' moments several times too large. Its competing phases and elements may have used any of our builds. Put on one zero, their energies agreed within 0.13 meV per atom in nine of ten, but about one magnetic run in fifty ended in another state."}, "notes": ["The moments are spins alone, and a site's is that within a sphere whose radius is about 0.4 of its atom's shortest bond.", "A label such as Ti1 counts that element's sites, in the structure's order.", "The values with spin–orbit coupling rest on a further run, with no atom moved and the spins started along c. All the others leave it out.", "r²SCAN can give a metal moments that are too large, or that the real one lacks, and can choose the wrong order."], "caution": "Some of these results are doubtful; see the notes after them.", "structure": {"cell": {"a": 4.32, "c": 8.328}, "sites": [["Ti", "2c", 0, 0, 0.3499], ["Ti", "2d", "1/3", "2/3", 0.1239], ["Pt", "2d", "1/3", "2/3", 0.8175], ["Cu", "1a", 0, 0, 0], ["Cu", "2d", "1/3", "2/3", 0.4957]], "relaxed_in": "r²SCAN", "starting_structure": "a calculated one from the Alexandria database"}, "values": {"magnetic_order": "antiferromagnetic", "kind_of_order_is_decided_in_this_method": true, "net_moment_μB_per_formula_unit": 0.0, "site_moments_μB": {"Ti1": [0.53, -0.53]}, "with_spin_orbit": {"sizes_of_spin_moments_μB": {"Ti": {"from": 0.03, "to": 0.52}}}, "without_it_on_the_same_k_points": {"sizes_of_spin_moments_μB": {"Ti": {"from": 0.03, "to": 0.53}}}, "list_of_orders": [{"order": "the ground state's order (spins opposed in 2/3 of the Ti1–Ti1 pairs at 4.32 Å and none at 5.83 Å)", "energy_meV_per_magnetic_atom": -5.4}, {"order": "spins opposed in 2/3 of the Ti1–Ti1 pairs at 4.32 Å and all at 5.83 Å", "energy_meV_per_magnetic_atom": -4.2}, {"order": "parallel spins", "energy_meV_per_magnetic_atom": 0}, {"order": "spins opposed in none of the Ti1–Ti1 pairs at 4.32 Å and all at 5.83 Å", "energy_meV_per_magnetic_atom": 1.4}]}, "ground_state": {"method": "r²SCAN", "program": "dft", "energy_above_hull_meV_per_atom": 88}, "notes_on_the_results": {"notes": ["By their coarse meshes of k-points, the list's energies can be several meV off.", "Spins are parallel out to 2.50 Å, and opposed in 2/3 of the Ti1–Ti1 pairs at 4.32 Å and in 2/3 at 4.99 Å. The spins form alternating (100) layers, 3.7 Å apart.", "This is the lowest state found from nine collinear starts. The list's distances and energies, per magnetic atom, are from rougher runs with fewer k-points, on the structure relaxed from parallel spins. With the full k-points, and relaxed only where that promised a gain, this state lies 4.3 meV per magnetic atom below parallel spins. Relaxing this order promised next to no gain, so its structure is the one to which the parallel start relaxed. The list leaves out the state without moments, which lies at +119. The atoms that count as magnetic here are half of the Ti."]}}